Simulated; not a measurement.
{"formula": "Nb2FeAl3", "space_group": "P6_3/mmc", "property": "electric field gradients and quadrupole couplings", "method": {"name": "r²SCAN", "program": "dft", "known_error": "In our tests on 74 crystals, none a known magnet or with a U, 83 quadrupole couplings lay typically 10% from the measured ones, but small ones can be far off, and in four salts with nearly degenerate d orbitals Fe's Mössbauer splittings were mostly 1.6 to 3 times too large."}, "notes": ["The gradients are for atoms at rest. Vzz is the tensor's principal value of largest size. A coupling is the size of eQVzz/h, for the isotope's tabulated quadrupole moment Q (Stone, IAEA, INDC(NDS)-0833, 2021).", "The gradients are those of the magnetic state, whose order, uneven filling of the orbitals or slight distortion can give a site a gradient or an asymmetry that the structure's symmetry forbids. Where it makes a site's atoms differ, the largest is given. An NQR line leaves out the hyperfine field of that order, which would split it.", "The remaining notes are on the crystal's structure and ground state.", "r²SCAN can give a metal moments that are too large, or that the real one lacks, and can choose the wrong order."], "caution": "Some of these results are doubtful; see the notes after them.", "values": {"sites": {"Nb": {"Vzz_1e21_V_per_m2": 0.93, "asymmetry": 0.0, "isotope": "93Nb", "quadrupole_coupling_size_MHz": 7.17, "highest_NQR_line_MHz": 1.2}, "Fe": {"Vzz_1e21_V_per_m2": 1.44, "asymmetry": 0.0}, "Al": {"Vzz_1e21_V_per_m2": -1.24, "asymmetry": 0.01, "Vzz_axis": "along c", "isotope": "27Al", "quadrupole_coupling_size_MHz": 4.38, "highest_NQR_line_MHz": 1.31}}}, "structure": {"cell": {"a": 5.098, "c": 8.051}, "sites": [["Nb", "4f", "1/3", "2/3", 0.0665], ["Fe", "2a", 0, 0, 0], ["Al", "6h", 0.8325, 0.665, 0.25]], "relaxed_in": "r²SCAN", "starting_structure": "a calculated one from the Alexandria database"}, "ground_state": {"method": "r²SCAN", "program": "dft", "energy_above_hull_meV_per_atom": 0, "magnetic_order": "antiferromagnetic"}, "notes_on_the_results": {"notes": ["By Löwdin's projections, Al's p orbital along the axis of Vzz holds 0.93 electrons, and the two across it 0.76 each on average. These counts move charge from anions to cations, so they compare only between sites with like neighbours, and to about 0.03 electron. In our tests an imbalance of under 0.2 electron followed the gradient poorly.", "At Nb and Fe, a coarser mesh of k-points may change the gradient by up to a quarter, or by 0.04 × 10²¹ V/m² where it is small."]}, "run_times": {"this_property": ["r²SCAN single point with electric field gradients, 2 runs (12 atoms, spin-polarised): 22 s (600 k-points) and 40 s (1,352 k-points) on 16 vCPUs (AMD EPYC).", "r²SCAN single point (12 atoms, 600 k-points, spin-polarised): 23 s on 16 vCPUs (AMD EPYC).", "Together these used 23 vCPU-minutes."]}}